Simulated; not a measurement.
{"formula": "CsNa2Te2", "space_group": "P2_1/m", "property": "relaxed structure and formation energy", "method": {"name": "r²SCAN+rVV10", "program": "dft"}, "notes": ["A learned potential took the relaxation's first steps, and DFT finished it. No distortion of lower symmetry was looked for, except any that an order of spins or orbitals brings, so the crystal may be unstable against one.", "The values with spin–orbit coupling rest on a further run, with no atom moved. All the others leave it out.", "The hull is built from a list of measured and predicted phases of these elements, in the same method. Most of those were relaxed by a learned potential and then loosely by DFT, which in a few left the potential's cell as it was.", "The states at the Fermi level are averaged over about 0.1 eV.", "A label such as Na1 counts that element's sites, in the structure's order.", "The formation energy is relative to bcc Cs, bcc Na and trigonal Te.", "Our list of phases has no other structure of this formula, so none was compared."], "values": {"formation_energy_eV_per_atom": -1.053, "energy_above_hull_meV_per_atom": 51, "cohesive_energy_eV_per_atom": 2.66, "band_gap_eV": 0.0, "states_at_fermi_level_per_eV_per_atom": 0.06, "unenhanced_sommerfeld_coefficient_mJ_per_K2_per_mol_of_atoms": 0.13, "density_g_per_cm3": 3.9, "volume_Å3_per_atom": 36.95, "magnetic_order": "none", "formation_energy_with_spin_orbit_eV_per_atom": -1.048, "band_gap_with_spin_orbit_eV": 0.0, "states_at_fermi_level_with_spin_orbit_per_eV_per_atom": 0.06, "dimensions_of_bonding": 3, "is_polar": false, "nearest_neighbours_Å": {"Na–Te": 3.01, "Cs–Te": 3.69}, "neighbours": {"Cs": "8 Te at 3.69 to 4.41 Å and 6 Na at 3.84 to 4.11 Å [1 more Te at 5.14 Å]", "Na1": "5 Te (3 at 3.01 to 3.14 and 2 at 3.55 Å)", "Na2": "4 Te (1 at 3.09, 1 at 3.10 and 2 at 3.21 Å) [NaTe₄ tetrahedron, angles 104 to 122°]", "Te1": "5 Na at 3.04 to 3.21 Å and 4 Cs (2 at 4.04 and 2 at 4.09 Å)", "Te2": "4 Na (1 at 3.01, 1 at 3.14 and 2 at 3.55 Å), 2 Te at 3.03 Å and 3 Cs (1 at 3.69 and 2 at 4.37 Å)"}, "shortest_distances_of_other_pairs_Å": {"Na–Na": 3.86}, "lowest_mixture_of_other_formulas": [{"formula": "Na2Te", "space_group": "Fm-3m", "share_of_atoms": 0.6, "formation_energy_eV_per_atom": -1.104, "structure_is_from": "the Materials Project"}, {"formula": "Cs2Te2", "space_group": "Pbam", "share_of_atoms": 0.4, "formation_energy_eV_per_atom": -1.103, "structure_is_from": "the Materials Project"}], "energy_above_that_mixture_meV_per_atom": 51}, "structure": {"cell": {"a": 5.304, "b": 5.623, "c": 12.427, "beta": 94.45}, "sites": [["Cs", "2e", 0.2152, 0.25, 0.2713], ["Na", "2e", 0.3554, 0.25, 0.872], ["Na", "2e", 0.7497, 0.25, 0.4985], ["Te", "2e", 0.2728, 0.25, 0.6273], ["Te", "2e", 0.8926, 0.25, 0.9971]], "relaxed_in": "r²SCAN+rVV10", "before_relaxation": {"source": "a calculated one from the Alexandria database", "space_group": "P2_1/m", "cell": {"a": 5.405, "b": 5.675, "c": 12.723, "beta": 95.49}, "sites": [["Cs", "2e", 0.2054, 0.25, 0.2713], ["Na", "2e", 0.3524, 0.25, 0.8724], ["Na", "2e", 0.7506, 0.25, 0.5], ["Te", "2e", 0.2792, 0.25, 0.6278], ["Te", "2e", 0.892, 0.25, 0.9961]]}}, "notes_on_the_results": {"notes": ["Through its 5 Te, Na1 shares edges with 4 Na, and corners with 8 Na (Na–Te–Na 105 to 125°). Through its 4 Te, Na2 shares edges with 4 Na, and corners with 8 Na (Na–Te–Na 117 to 125°). That count leaves out Cs.", "No moments survive from a start with parallel spins.", "It has no gap, as the valence and conduction bands overlap, by at least 0.47 eV.", "With spin–orbit coupling it has no gap, as the valence and conduction bands overlap by at least 0.46 eV. Without it there is none, as they overlap by at least 0.47 eV. The two overlaps come from different k-points, so a change in them needn't all be the coupling's."], "on_the_method": {"known_error": "On compounds with a large volume per atom in our tests, it missed measured formation enthalpies by 0.06 eV per atom and volumes by 1.7% on average. Its competing phases and elements may have used any of our builds. Put on one zero, their energies agreed within 0.13 meV per atom in nine of ten, but about one magnetic run in fifty ended in another state."}}, "run_times": {"relaxation_and_ground_state": ["The learned potential PET-MAD, first guess at the structure, which DFT may not use (10 atoms): 12 s on 4 vCPUs (AMD EPYC).", "r²SCAN+rVV10 single point, 2 runs (10 atoms): 15 s (100 k-points, light settings) and 45 s (24 k-points, spin-polarised) on 4 vCPUs (Intel Xeon).", "r²SCAN+rVV10 single point (10 atoms, 100 k-points, spin-polarised, light settings): 18 s on 16 vCPUs (Intel Xeon).", "r²SCAN+rVV10 relaxation, 2 runs (10 atoms): 25 s (96 k-points, 8 steps) and 51 s (240 k-points, 6 steps) on 16 vCPUs (Intel Xeon).", "r²SCAN+rVV10 single point with band energies, 2 runs (10 atoms, 120 k-points): 15 s (bands at 20 k-points) and 31 s (bands at 189 k-points) on 16 vCPUs (Intel Xeon).", "r²SCAN+rVV10 single point with density of states (10 atoms, 60 k-points, 480-point k-mesh for the density of states): 17 s on 16 vCPUs (Intel Xeon).", "r²SCAN+rVV10+SOC single point with density of states (10 atoms, 60 k-points, 480-point k-mesh for the density of states): 78 s on 16 vCPUs (Intel Xeon).", "r²SCAN+rVV10+SOC single point with band energies (10 atoms, 60 k-points, bands at 12 k-points): 27 s on 16 vCPUs (Intel Xeon).", "Together these used 75 vCPU-minutes."]}}